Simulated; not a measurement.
{"formula": "C7H3N2O6Rb", "space_group": "C2/c", "property": "Bader charges", "method": {"name": "r²SCAN+rVV10, with Bader's analysis of the density", "program": "our DFT code", "known_error": "In our tests on over 100 crystals, our DFT code's and VASP's mean charges of an element differed by 0.01 e in the median, and by about 0.3 e at most, in perchlorates, where our DFT code's match a calculation with all the electrons."}, "notes": ["Sites are numbered by element in the order of the structure's list, and are given only where an element's atoms differ by 0.05 e or more.", "A Bader charge is not an oxidation state: in a salt it's usually smaller, and in an alloy it also counts how the atoms share the space.", "Our own script averages the atoms' charges, and gives any maximum of the density on a bond between two like atoms of a non-metal or metalloid to those atoms.", "The remaining notes are on the crystal's structure and ground state.", "The gap in r²SCAN+rVV10 is typically 20 to 30% too narrow, by our tests."], "caution": "The crystal's structure or ground state is in some doubt; see the notes after the results.", "values": {"mean_charges_e": {"Rb": 0.9, "C": 0.34, "O": -0.75, "N": 0.38, "H": 0.16}, "charges_of_unlike_sites_e": {"C1": 0.06, "C2": 0.01, "C3": 1.79, "C4": 0.01, "C5": 0.24, "O1": -1.29, "O2": -0.47, "O3": -0.49}, "mean_basin_volumes_Å3": {"Rb": 26.3, "C": 8.8, "O": 17.1, "N": 6.7, "H": 5.9}}, "structure": {"cell": {"a": 10.058, "b": 18.461, "c": 7.391, "beta": 138.51}, "sites": [["Rb", "4e", 0, 0.0451, 0.25], ["C", "4e", 0, 0.6342, 0.25], ["C", "4e", 0, 0.7868, 0.25], ["C", "4e", 0, 0.869, 0.25], ["C", "8f", 0.0523, 0.251, 0.9592], ["C", "8f", 0.0542, 0.3262, 0.9568], ["O", "8f", 0.0128, 0.1006, 0.9145], ["O", "8f", 0.096, 0.4315, 0.1625], ["O", "8f", 0.2051, 0.3314, 0.3909], ["N", "8f", 0.1222, 0.366, 0.1857], ["H", "4e", 0, 0.5757, 0.25], ["H", "8f", 0.092, 0.222, 0.1218]], "relaxed_in": "r²SCAN+rVV10", "starting_structure": "a measured one from the Crystallography Open Database"}, "ground_state": {"method": "r²SCAN+rVV10", "program": "our DFT code", "energy_above_hull_meV_per_atom": 508, "magnetic_order": "none"}, "notes_on_the_results": {"notes": ["The basins leave out 3% of the cell, where the density is under 0.001 electrons per bohr³.", "The remaining notes are on the crystal's structure and ground state.", "Its volume ends 6% smaller than in the measured structure from which it began."]}, "run_times": {"this_property": ["Our DFT code, r²SCAN+rVV10 single point with Bader charges (38 atoms, 90 k-points): 22 s on 16 vCPUs (AMD EPYC)."]}}